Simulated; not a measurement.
{"formula": "Sc3FeIn3Ge2", "space_group": "P-62m", "property": "orbital make-up of the electronic states", "method": {"name": "r²SCAN, with Löwdin's projections of the states", "program": "our DFT code", "known_error": "In our tests on 61 crystals, our DFT code and VASP agreed within 0.05 eV on a centre and 1 point on a share nine times in ten, but another choice of orbitals often changes a share by 10 to 60% of itself, and typically moves a centre by 0.1 eV, or by 0.3 for an early metal's d and 0.7 for a metal's p."}, "notes": ["Our DFT code projects the states on free atoms' orbitals, made orthogonal by Löwdin's method, and our own script averages over energy, so counts and shares are approximate.", "A shell's centre is the mean energy of the middle 80% of its filled states, over all its element's atoms, and its marks are the means around their 10% and 90% points. Its count includes its share of the bonds, so a formally empty shell has one too.", "Energies are from the Fermi level, and states are counted down to −12 eV, or −17 for Sc 3d, In 5s, In 5p, Ge 4s and Ge 4p. A shell may have gaps between its marks, so its centre is a mean and needn't be a level. Weight in a distant band can pull a mark far out, and the centre too.", "Densities of states are of both spins, and are converged to about 5%, except beside narrow peaks and in dips. Those at the Fermi level are averaged over about 0.1 eV, so beside a steep edge they take in its tail.", "The rest of the states lies in shells that aren't named, such as most elements' outer s, or in no orbital, as between the atoms. Most metals' empty p shells aren't projected on, so their neighbours' counts and shares take in part of that weight.", "The d shell of Sc is wide enough to take in part of the neighbours' states, so its weight in the filled states and at the Fermi level can be too high.", "These states are calculated without spin–orbit coupling, which would split In 5p.", "The remaining notes are on the crystal's structure and ground state.", "r²SCAN puts the magnetic metals Cr, Fe and Co too low in energy beside many of their compounds, so one that has been made can seem unstable, most of all where that element is among its competing phases.", "r²SCAN can give a metal moments that are too large, or that the real one lacks, and can choose the wrong order."], "values": {"filled_shells": {"Sc 3d": {"electrons_per_atom": 1.9, "centre_eV": -1.95, "lower_mark_eV": -5.9, "upper_mark_eV": -0.4}, "Fe 3d": {"electrons_per_atom": 6.9, "centre_eV": -1.96, "lower_mark_eV": -3.3, "upper_mark_eV": -0.4}, "In 5s": {"electrons_per_atom": 1.1, "centre_eV": -6.4, "lower_mark_eV": -10.0, "upper_mark_eV": -2.1}, "In 5p": {"electrons_per_atom": 2.3, "centre_eV": -3.67, "lower_mark_eV": -8.7, "upper_mark_eV": -1.0}, "Ge 4s": {"electrons_per_atom": 1.3, "centre_eV": -9.06, "lower_mark_eV": -10.6, "upper_mark_eV": -4.3}, "Ge 4p": {"electrons_per_atom": 3.2, "centre_eV": -3.12, "lower_mark_eV": -6.4, "upper_mark_eV": -1.1}}, "states_at_the_fermi_level_per_eV_per_atom": 0.46, "mean_states_per_eV_per_atom_in_ranges_from_the_fermi_level": {"−1.5 to 0 eV": 0.56, "−0.3 to 0 eV": 0.39, "0 to 0.3 eV": 0.4, "0 to 1.5 eV": 0.67}, "shares_at_the_fermi_level_percent": {"Sc 3d": 43, "Fe 3d": 37, "In 5p": 10, "Ge 4p": 3, "In 5s": 2, "the rest": 6}, "states_at_the_fermi_level_per_eV_per_atom_of_its_element": {"Sc 3d": 0.6, "Fe 3d": 1.54, "In 5s": 0.024, "In 5p": 0.14, "Ge 4s": 0.004, "Ge 4p": 0.053}}, "structure": {"cell": {"a": 7.116, "c": 4.03}, "sites": [["Sc", "3f", 0.4012, 0, 0], ["Fe", "1a", 0, 0, 0], ["In", "3g", 0.7529, 0, 0.5], ["Ge", "2d", "1/3", "2/3", 0.5]], "relaxed_in": "r²SCAN", "starting_structure": "a calculated one from the Alexandria database"}, "ground_state": {"method": "r²SCAN", "program": "our DFT code", "energy_above_hull_meV_per_atom": 117, "magnetic_order": "antiferromagnetic"}, "notes_on_the_results": {"notes": ["Within 1.5 eV of the Fermi level the density of states, per eV and atom and averaged over about 0.1 eV, is highest (1.14) at +1.05 eV. Within 1.5 eV of the Fermi level it is lowest (0.35) at −0.20 eV."]}, "run_times": {"this_property": ["Our DFT code, r²SCAN single point with density of states (18 atoms, 6×6×6 k-mesh, 11×11×11 k-mesh for the density of states, spin-polarised): 4.0 min on 16 vCPUs (AMD EPYC)."]}}